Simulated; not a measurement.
{"formula": "NaVO3", "space_group": "C2/c", "property": "elastic stiffness", "method": {"name": "r²SCAN, from the stresses under strains of about 1% with the atoms relaxed, at 0 K", "program": "dft", "known_error": "In our tests of r²SCAN on semiconductors and insulators without moments, the bulk modulus was typically 6% from the measured one (167 crystals), and the shear modulus 4%, mostly too high (57)."}, "notes": ["The constants are the independent ones, in Voigt's notation, with x along a and y in the plane of a and b.", "The first three moduli are a polycrystal's, as Hill's means of Reuss's and Voigt's bounds, and they give the sound speeds and the Debye temperature. The hydrostatic bulk modulus is a single crystal's, in the limit of zero pressure. The minimum conductivity is Cahill's estimate of what vibrations alone would carry in the same solid fully disordered, at high temperature, and isn't the crystal's.", "An elastically stable crystal can still have unstable vibrations.", "The remaining notes are on the crystal's structure and ground state.", "A measured crystal that otherwise matches it is reported with a distortion to a lower symmetry, which the calculated one lacks.", "In a chromate or an alkali metal's vanadate, the gap in r²SCAN can be too wide, as four were by 15 to 23% in our tests."], "structure": {"cell": {"a": 10.615, "b": 9.424, "c": 5.877, "beta": 109.62}, "sites": [["Na", "4e", 0, 0.088, 0.25], ["Na", "4e", 0, 0.7159, 0.25], ["V", "8f", 0.2078, 0.4102, 0.2327], ["O", "8f", 0.1276, 0.1001, 0.6662], ["O", "8f", 0.1434, 0.2513, 0.1738], ["O", "8f", 0.1476, 0.4967, 0.4498]], "relaxed_in": "r²SCAN", "starting_structure": "a measured one from the Crystallography Open Database"}, "values": {"bulk_modulus_GPa": 36.7, "shear_modulus_GPa": 20.6, "young_modulus_GPa": 52.0, "poisson_ratio": 0.26, "elastically_stable": true, "elastic_constants_GPa": {"C11": 53.6, "C12": 27.2, "C13": 27.5, "C22": 40.0, "C23": 19.2, "C33": 120, "C44": 19.6, "C55": 21.5, "C66": 27.1, "C15": 5.1, "C25": 3.2, "C35": 4.5, "C46": -3.5}, "density_g_per_cm3": 2.92, "hydrostatic_bulk_modulus_GPa": 33.3, "bulk_modulus_bounds_GPa": [33.3, 40.1], "shear_modulus_bounds_GPa": [18.2, 22.9], "universal_anisotropy_index": 1.5, "bulk_over_shear_modulus": 1.78, "young_moduli_along_x_y_z_GPa": [32.9, 25.9, 104], "linear_compressibilities_along_x_y_z_per_TPa": [8.0, 18.2, 3.8], "longitudinal_sound_speed_km_per_s": 4.68, "transverse_sound_speed_km_per_s": 2.65, "mean_sound_speed_km_per_s": 2.95, "debye_temperature_K": 366, "minimum_lattice_thermal_conductivity_W_per_m_K": 0.96}, "measured": ["Measured: density 2.91 g/cm³ (α, monoclinic, single crystal, calculated from measured cell, X-ray density).", "Measured: density 2.91 g/cm³ (α, monoclinic, single crystal, directly measured)."], "ground_state": {"method": "r²SCAN", "program": "dft", "energy_above_hull_meV_per_atom": 0, "magnetic_order": "none"}, "notes_on_the_results": {"notes": ["The remaining notes are on the crystal's structure and ground state.", "The crystal's relaxation began in space group Cc with 20 atoms in the primitive cell, and ended within 0.03 Å of the higher symmetry of space group C2/c."]}, "run_times": {"this_property": ["r²SCAN relaxation in a fixed cell for the elastic constants, 8 runs (20 atoms, 75 k-points): from 9 s to 19 s (both of those: 5 steps) on 16 vCPUs, summing to 1.9 min.", "r²SCAN relaxation in a fixed cell for the elastic constants (20 atoms, 75 k-points, 5 steps): 4 s on one H100 GPU.", "Together these used 31 vCPU-minutes and 4 s of an H100."]}}